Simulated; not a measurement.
{"formula": "Ru2CuZn", "space_group": "P4mm", "property": "plasma frequency and Fermi velocity", "method": {"name": "r²SCAN", "program": "The DFT code and BoltzTraP2 26.3.1", "known_error": "In our tests on 28 metals, its plasma frequencies missed the measured ones by 13% in the median and were mostly too high, most of all in the magnets Fe and FeSn, at 1.7 and 2.6 times the measured."}, "notes": ["BoltzTraP2 interpolated the bands from 355 irreducible k-points. The sums over the Fermi surface are at 300 K, without spin–orbit coupling. The plasma frequency is Drude's, unscreened. All electrons are taken to have one mean free path λ, which isn't calculated. Correlations that make electrons heavier are left out."], "structure": {"cell": {"a": 2.76, "c": 6.846}, "sites": [["Ru", "1a", 0, 0, 0], ["Ru", "1b", 0.5, 0.5, 0.2408], ["Cu", "1a", 0, 0, 0.5026], ["Zn", "1b", 0.5, 0.5, 0.7331]], "relaxed_in": "r²SCAN", "starting_structure": "a calculated one from the Alexandria database"}, "values": {"plasma_frequency_eV": 4.81, "rms_fermi_velocity_1e5_m_per_s": 4.99, "resistivity_times_mean_free_path_1e-16_ohm_m2": 11.0, "lowest_plasma_frequency_eV": 2.99, "highest_plasma_frequency_eV": 5.5, "resistivity_times_mean_free_path_along_best_axis_1e-16_ohm_m2": 8.32, "resistivity_times_mean_free_path_along_worst_axis_1e-16_ohm_m2": 29.9}, "ground_state": {"method": "r²SCAN", "program": "dft", "energy_above_hull_meV_per_atom": 71, "magnetic_order": "none"}, "notes_on_the_results": {"notes": ["The plasma frequency is 5.50 eV in the ab plane and 2.99 along c, with a root mean square of 4.81. On their own k-mesh, these sums have 0.46 states per eV and atom at the Fermi level.", "The resistivity times λ is 8.32 × 10⁻¹⁶ Ω m² in the ab plane and 29.9 along c, with a harmonic mean of 11.0."]}, "run_times": {"this_property": ["r²SCAN single point with band energies, 3 runs (4 atoms, 784 k-points): from 12 s (bands at 140 k-points) to 32 s (bands at 320 k-points) on 4 vCPUs (Intel Xeon), summing to 63 s.", "BoltzTraP2, band interpolation and Boltzmann transport, 2 runs (4 atoms, 7 bands): 5 s (140 irreducible k-points) and 6 s (355 irreducible k-points) on 4 vCPUs (AMD EPYC).", "Together these used 4.9 vCPU-minutes."]}}